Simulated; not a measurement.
{"fragment": "TiI", "formula": "TiI", "face": "Al₃Ti(110)", "about": "Part of a network of reactions for the thermal atomic layer deposition of Al3Ti on itself. The slab was cut from the crystal at rev-vdW-DF2's lattice (a = 3.833, c = 8.610 Å), and is 8.1 Å thick, with its lowest 57% of atoms held and Al outermost. In rev-vdW-DF2 it had the lowest surface energy of 23 endings of 9 low-index faces that aren't polar, each in its smallest cell, at chemical potentials midway between those of the film's equilibria with its two neighbouring solids. In rev-vdW-DF2's tests of this slab with Cl, CO and an adatom, a finer k-mesh than the energies' moved an energy of adsorption by up to 0.03 eV (1.9%), a wider cell (where the site was the same) by 0.007 eV (0.5%), and more held layers by 0.07 eV (4.5%), where the percentages are of those energies' mean size.", "method": "Plane-wave PAW DFT. rev-vdW-DF2 made the structures and vibrations, from starts that learned potentials proposed, and r²SCAN+rVV10, optB88-vdW and RPBE are single points on those structures. optB88-vdW is close kin to rev-vdW-DF2, so their agreement shows little, and RPBE has no dispersion, so it binds large fragments too weakly. A star marks what is adsorbed. Each fragment is alone in its cell on a clean face, where a film that grows is crowded and rough. Energies are electronic, with no zero-point energy unless they say so. The slab is Al66Ti18, with its lowest 48 atoms held, in a cell of 1.40 nm² by 25 Å, with a dipole correction. Its k-mesh is 2×2 shifted for structures and 3×3 shifted for energies, which are extrapolated from a Gaussian smearing of 0.2 eV. Each energy had a search for lower electronic states. rev-vdW-DF2's also tested for a magnet, and the other methods have spin only where it found one. Free molecules and solids were relaxed in rev-vdW-DF2 too, in cells and meshes of their own, and each method has one cutoff for them and the slab. Atoms count as bonded within 1.22 times the sum of their covalent radii plus 0.1 Å, and hollows of different stacking aren't told apart. Wavenumbers are with the slab held still, so by the reduced mass the stretch of a bond to one of its atoms is too low, by up to about half where that atom is much the lighter.", "search": "The learned potential PET-MAD relaxed 40 starts, which were made by docking it at random sites. It then tried 16 changes to the lowest. Another learned potential relaxed 48 more starts. DFT relaxed 5 of the proposed structures.", "known_errors": ["Against 9 binding energies of H, O and small molecules on Ru, Rh and Ir, derived from measurements, the mean absolute error was 0.33 eV (29% of the mean size) in rev-vdW-DF2, 0.49 (43%) in r²SCAN+rVV10, 0.33 (29%) in optB88-vdW and 0.29 (25%) in RPBE. In rev-vdW-DF2, all of them were too strong. RPBE's error is mostly that of NH₃ and two alkanes, which it binds too weakly or not at all. In rev-vdW-DF2, 7 differences between them of over 0.2 eV (0.61 on average) were 25% off, and 100% had the right sign. So rev-vdW-DF2 missed our pass mark (0.2 eV and 25%, with differences under 50% off and 85% right in sign). Trends between faces are barely tested. No measured case had a halogen, a precursor or a large ligand, or was on Mo or a compound.", "In all 26 whole reactions that were checked against tabulated enthalpies (of metal halides, carbonyls and RuO₄), all four methods put the way from the gaseous precursor to the film too far uphill, by a mean 1.6 to 1.9 eV a molecule (47% to 57% of the mean size). Their spread doesn't show this error, and how it's shared among the steps is unknown.", "A random 75 early fragments were searched again, about three times as hard and from another seed. In rev-vdW-DF2 that found a state over 0.1 eV lower (3% of a mean formation energy) in 6 of them, by at most 0.8 eV. The larger ones among them had had about 50 to 65 starts on PET-MAD, where later ones have 112."], "formation_energy_eV": {"reaction": "Ti(solid) + HI(g) → TiI* + 0.5 H2(g)", "rev-vdW-DF2": -1.54, "r²SCAN+rVV10": -1.94, "optB88-vdW": -1.62, "RPBE": -1.49, "range": "0.45 eV, 27% of their mean size (0.40 eV without RPBE)", "signs": "agree"}, "in_rev-vdW-DF2": {"bonded": "Ti to 5 Al", "bonds_to_the_slab_Å": {"Ti1–Al(s)": [2.62, 2.79, 2.79, 2.79, 2.79]}, "own_bonds_Å": {"Ti1–I2": 2.58}, "bader_charge_e": 0.4, "bader_charges_e": {"Ti1": 0.95, "I2": -0.54}, "work_function_eV": {"clean": 4.3, "with_it": 4.74}, "moment_of_the_cell_μB": 0.63, "largest_move_of_a_slab_atom_Å": 0.27, "wavenumbers_cm-1": "10 13 88 117 184 317", "poses_and_their_eV_above_it_on_the_structures_mesh": [["Ti to 5 Al", 0.0], ["Ti to 4 Al and 1 Ti; I to 1 Al", 0.01]], "structure_Å": "Ti1 0.00 0.00 1.25; I2 0.03 0.00 3.83; Al(s) 0.00 0.00 -1.37; Al(s) 1.33 -2.14 0.05; Al(s) -1.33 2.14 0.05; Al(s) -1.33 -2.14 0.05; Al(s) 1.33 2.14 0.05"}, "run_times": ["a search for a fragment's poses with the learned potential PET-MAD (86 atoms): 117 s on 16 vCPUs (AMD EPYC).", "relaxations with a learned potential, and not DFT (86 atoms): 4 s on one shared H100.", "rev-vdW-DF2 relaxation of a slab, 6 runs (84 to 86 atoms): 22 to 570 s each on 16 vCPUs (AMD EPYC, Intel Xeon).", "rev-vdW-DF2 single point on a slab, with a search for lower electronic states, 4 runs (84 to 86 atoms): 16 to 260 s each on 16 vCPUs (AMD EPYC, Intel Xeon).", "r²SCAN+rVV10 single point on a slab, with a search for lower electronic states, 2 runs (84 to 86 atoms): 87 to 634 s each on 16 vCPUs (AMD EPYC).", "optB88-vdW single point on a slab, with a search for lower electronic states, 2 runs (84 to 86 atoms): 23 to 374 s each on 16 vCPUs (AMD EPYC).", "RPBE single point on a slab, with a search for lower electronic states, 2 runs (84 to 86 atoms): 21 to 195 s each on 16 vCPUs (AMD EPYC, Intel Xeon).", "rev-vdW-DF2 force constants of an adsorbate by finite differences in the DFT code (86 atoms): 279 s on 16 vCPUs (AMD EPYC)."]}